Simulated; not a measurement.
{"property": "adsorption energy", "adsorbate": "BF3", "adsorbate_name": "boron trifluoride", "adsorbate_formula": "BF3", "surface": "TiN(111), with a full layer of O in the places of the next N, and H on one O in three", "series": ["Adsorption of the compounds MF3 on TiN(111), with a full layer of O in the places of the next N, and H on one O in three, changing the central atom M", "Adsorption of BF3 on the metals, nitrides and oxides that meet in selective deposition, changing the surface", "Adsorption of BF3 on TiN(111), changing how the surface is ended"], "definition": "The energy of the slab with one adsorbate, less those of the relaxed clean slab and the free adsorbate, so that a negative one means binding. It has no zero-point, thermal or spin–orbit term.", "method": "Plane-wave PAW DFT, with a dipole correction and Gaussian smearing of 0.2 eV, extrapolated to none. r²SCAN+rVV10 relaxed the slabs at a cutoff of 570 eV with a shifted 2×2 mesh, and their energies are single points with a shifted 3×3 mesh. rev-vdW-DF2 and vdW-DF2 each relaxed the lowest structure and its references again, with no search of its own (so a looser form may be lower in it) and with the slab scaled to its own lattice, at 510 eV (570 for vdW-DF2). The free adsorbate is in a box, at Γ with 0.01 eV of smearing. The DFT code's cutoffs are the middle of a smooth edge, and its single points have its search for lower electronic states. The slab's runs have no spin.", "slab": "The slab was cut from the bulk crystal, with 7 atomic layers, of which 4 are Ti. The lowest 3 are held at the bulk's places. A held layer of O covers its back. Its cell has 48 Ti, 36 N, 24 O and 4 H, and one adsorbate on one side, which is 1.08 per nm².", "search": "The learned potential PET-MAD with D3 and another learned potential proposed poses from 208 starts and 48 further moves. DFT took a few steps in 6 trials, and went on to relax 1. The search was for the whole molecule, and didn't look for its reactions, whose products may lie much lower. Starts were put in contact, so a barrier may lie between the gas and a structure here.", "known_errors": "This sort of face wasn't checked against measurements. On others r²SCAN+rVV10 mostly bound small adsorbates too strongly, with mean errors of 23% for atoms, radicals and CO on bare metals, 31% for other molecules there and 41% on bare conducting compounds. Against the RPA on its own structures, on Cu, Ru, Mo and TiN, r²SCAN+rVV10 bound molecules more strongly by 0.42 eV on average (44%, in 38 cases), and atoms and radicals by 0.45 eV (12%, in 17). rev-vdW-DF2 did so by 21% and 13%. In 70 random cases, two searches that were at least as thorough as this one differed by over 0.05 eV in five (by up to 1.2 eV, or about 50%), and in a sixth only one of them found a minimum with the molecule whole. So a lower structure is missed in a few per cent or more. In 25 cases, 1.3 to 2 times the area moved the energy by 0.02 eV on average (1%), and 0.19 at most. On ten metallic faces two more held layers moved CO's and O's energies by 0.06 eV on average (2%), and by 0.13 at most.", "notes": ["The full, ordered layer is an idealised ending."], "adsorption_energy_eV": {"r²SCAN+rVV10": -1.49, "rev-vdW-DF2": -1.28, "vdW-DF2": -1.02}, "agreement": "The 3 functionals agree on the sign. They span 0.47 eV, or 32% of r²SCAN+rVV10's value.", "log10_of_the_desorption_rate_per_s": {"about": "Only an estimate, which takes the binding energy for the barrier. Its prefactor of 1e16 per second is assumed, and could be off by two or three powers of ten. Each 0.1 eV of error in the energy is about another, and r²SCAN+rVV10 mostly binds too strongly, so the true rate is probably higher, and may lie outside the range. A reaction may come first.", "150 °C": {"r²SCAN+rVV10": -2, "range_over_the_functionals": [-2, 4]}, "300 °C": {"r²SCAN+rVV10": 3, "range_over_the_functionals": [3, 7]}}, "in_r²SCAN+rVV10": {"geometry": {"about": "A bond here is a distance within 0.4 Å of the sum of two covalent radii, or 0.3 Å with H.", "binding": "Its B is bonded to 1 O of the surface. It accepts 3 hydrogen bonds.", "bonds_to_the_surface": {"adsorbate B (which had bonds to 3 F) to surface O (which had bonds to 3 Ti)": {"ang": [1.52], "bond_index_ICOBI": [0.73]}}, "hydrogen_bonds_ang": [{"surface O–H···F": 1.76}, {"surface O–H···F": 1.76}, {"surface O–H···F": 1.76}], "height_of_its_lowest_B_over_the_outermost_O_ang": 1.61, "its_most_changed_bonds_free_and_adsorbed_ang": {"B–F": [[1.311, 1.394], [1.311, 1.394], [1.311, 1.394]]}, "angles_free_and_adsorbed_deg": {"at its bonded B": [[120.0, 120.0, 120.0], [110.2, 110.2, 110.2]]}, "largest_move_in_the_slab_but_for_H_ang": {"O": 0.13}, "shortest_distance_to_its_periodic_images_ang": 8.06}, "parts_of_the_energy_eV": {"straining_the_slab": 0.43, "straining_the_adsorbate": 1.77, "joining_the_two_in_those_shapes": -3.69}, "rVV10's_term_within_the_whole_eV": -0.25, "bader_charges_e": {"net_on_the_adsorbate's_atoms": -0.05, "at_its_closest_bonds_before_and_after": {"adsorbate B (which had bonds to 3 F)": [2.51, 2.51], "surface O (which had bonds to 3 Ti)": [-1.23, -1.46]}}, "dipole_of_the_free_adsorbate_debye": 0.0, "work_function_clean_and_covered_eV": [3.53, 5.04], "vibrations": {"about": "Harmonic and unscaled. The slab is fixed but for atoms bonded to the adsorbate (unless 6.5 or more times as heavy as their partner), so some modes are partly the slab's. The zero-point change is with all of it fixed. The adsorbed list has only modes with over 12% of their kinetic energy on the adsorbate. Modes against the surface are rough, and those under 100 cm⁻¹ aren't listed.", "free_per_cm": [1465, 1461, 886, 684, 477, 476], "adsorbed_per_cm": [1093, 1092, 888, 777, 606, 540, 540, 409, 409, 248, 248, 220, 115, 115], "change_of_zero_point_energy_on_adsorption_eV": 0.03}, "structure": {"about": "In Å, from the slab's nearest atom, with z along the outward normal.", "cell_ang": [[10.347, 0.0, 0.0], [-5.174, 8.961, 0.0], [0.0, 0.0, 27.0]], "adsorbate": ["B 0.00 0.00 1.52", "F 1.13 0.67 1.96", "F -1.15 0.65 1.96", "F 0.02 -1.32 1.96"], "nearest_atoms_of_the_slab": ["O 0.00 0.00 0.00", "H 2.35 1.36 0.90", "H -2.36 1.36 0.90", "H 0.00 -2.73 0.90", "O 2.58 1.49 -0.04", "O 0.00 -2.98 -0.04", "O -2.58 1.49 -0.04", "Ti 0.91 -1.46 -1.19", "Ti -1.72 -0.06 -1.19", "Ti 0.81 1.52 -1.19", "O 0.00 2.98 -0.15", "O 2.58 -1.49 -0.15", "O -2.58 -1.49 -0.14"]}}, "as_the_other_functionals_relaxed_it": {"rev-vdW-DF2": {"lattice_longer_by_percent": 0.1, "bond_from_its_B_to_O_ang": 1.53}, "vdW-DF2": {"lattice_longer_by_percent": 2.5, "bond_from_its_B_to_O_ang": 1.56}}, "orbital_levels_from_the_vacuum_eV": {"about": "An empty level within 1.2 eV of the vacuum is left out.", "r²SCAN+rVV10": {"free_adsorbate": {"highest_filled": -10.54}}}, "runs_below": "They are those on the slab with its adsorbate, and any that ran out of memory. The references' had like inputs, and are left out with their warnings. The first steps were stopped after six on purpose, which the DFT code can call a failure.", "run_times": ["relaxations with a learned potential, and not DFT (116 atoms): 24 s on one shared H100.", "search for poses with the learned potential PET-MAD-S 1.6.0 and D3 (116 atoms): 1,059 s on 16 vCPUs (AMD EPYC).", "r²SCAN+rVV10 first steps from several poses in the DFT code, 2 runs (116 atoms): 479 to 686 s each on 8 vCPUs (AMD EPYC, Intel Xeon).", "r²SCAN+rVV10 forces at displaced structures, for vibrations, in the DFT code (116 atoms): 4,735 s on 8 vCPUs (Intel Xeon).", "r²SCAN+rVV10 single point (116 atoms): 2,091 s on 8 vCPUs (Intel Xeon).", "rev-vdW-DF2 relaxation (116 atoms): 124 s on 8 vCPUs (AMD EPYC).", "rev-vdW-DF2 single point (116 atoms): 227 s on 8 vCPUs (Intel Xeon).", "vdW-DF2 relaxation (116 atoms): 537 s on 8 vCPUs (Intel Xeon).", "vdW-DF2 single point (116 atoms): 168 s on 8 vCPUs (Intel Xeon)."]}